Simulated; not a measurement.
{"fragment": "H", "formula": "H", "covered_by": "(CH3)3CN*, 4 in the cell, or 2.4 a nm²", "face": "tetragonal MoSi₂(112)", "about": "Part of a network of reactions for the thermal atomic layer deposition of MoSi2 on itself. The slab was cut from the crystal at rev-vdW-DF2's lattice (a = 3.215, c = 7.867 Å), and is 8.3 Å thick, with its lowest 57% of atoms held and Si outermost. In rev-vdW-DF2 it had the lowest surface energy of 19 endings of 9 low-index faces that aren't polar, each in its smallest cell, at chemical potentials midway between those of the film's equilibria with its two neighbouring solids. In rev-vdW-DF2's tests of this slab with Cl, CO and an adatom, a finer k-mesh than the energies' moved an energy of adsorption by up to 0.02 eV (1.8%), a wider cell (where the site was the same) by 0.03 eV (2.3%), and more held layers by 0.09 eV (7.4%), where the percentages are of those energies' mean size. Its outer atoms shift off their symmetric places, in patterns that lie within 0.02 eV a cell of one another. The film is taken to be this form of the crystal, though it may grow in another, or be amorphous.", "method": "Plane-wave PAW DFT in our DFT code. rev-vdW-DF2 made the structures and vibrations, from starts that learned potentials proposed, and r²SCAN+rVV10, optB88-vdW and RPBE are single points on those structures. optB88-vdW is close kin to rev-vdW-DF2, so their agreement shows little. RPBE has no dispersion, so it binds large fragments too weakly, to the slab and to each other. A star marks what is adsorbed. Energies are electronic, with no zero-point energy unless they say so. PET-MAD ran with D3 dispersion. The slab is Mo32Si80, with its lowest 64 atoms held, in a cell of 1.65 nm² by 25 Å, with a dipole correction. Its k-mesh is 2×2 shifted for structures and 2×2 shifted for energies, which are extrapolated from a Gaussian smearing of 0.2 eV. Each energy had a search for lower electronic states. rev-vdW-DF2's also tested for a magnet, and the other methods have spin only where it found one. In a bond or a structure the slab's atoms are marked (s) and the layer's (l), and z is from the slab's highest atom under the layer alone. Atoms count as bonded within 1.22 times the sum of their covalent radii plus 0.1 Å, and hollows of different stacking aren't told apart. Wavenumbers are with the slab held still, so by the reduced mass the stretch of a bond to one of its atoms is too low, by up to about half where that atom is much the lighter. The layer is held still too, so the stretch of a heavy atom's bond to one of its light atoms can be several times too low. The layer's copies are spectators, and whatever the equation names is added to them. Every structure has that same count, which stay whole on the slab but are arranged anew, and its energy is taken against the layer alone, as its own search arranged it, which needn't be the lowest way. What is added can squeeze the spectators into the rest of a small cell, which can cost more than on a wide face at this coverage. Only a metal atom that is added, bare or in a complex, may bond to spectators, and not if one of its ligands is their like. Any other bond to one counts as another species, and so as another step. Whether such a layer would form, or last at a process's temperature, isn't tested here.", "the_layer_alone_in_rev-vdW-DF2": {"copies_by_their_bonds": {"N to 1 Mo and 2 Si": 4}}, "known_errors": ["Against 9 binding energies of H, O and small molecules on Ru, Rh and Ir, derived from measurements, the mean absolute error was 0.33 eV (29% of the mean size) in rev-vdW-DF2, 0.49 (43%) in r²SCAN+rVV10, 0.33 (29%) in optB88-vdW and 0.29 (25%) in RPBE. In rev-vdW-DF2, all of them were too strong. RPBE's error is mostly that of NH₃ and two alkanes, which it binds too weakly or not at all. In rev-vdW-DF2, 7 differences between them of over 0.2 eV (0.61 on average) were 25% off, and 100% had the right sign. So rev-vdW-DF2 missed our pass mark (0.2 eV and 25%, with differences under 50% off and 85% right in sign). Trends between faces are barely tested. No measured case had a halogen, a precursor or a large ligand, or was on Mo or a compound.", "That check is of clean faces. Among spectators only two values were checked, water's binding among O on Ru and CO's barrier to burning among O on Rh (with 0.44 of a layer, against the measured 0.5), and the mean absolute error was 0.18 eV (20% of the mean size) in rev-vdW-DF2, 0.33 (37%) in r²SCAN+rVV10, 0.18 (21%) in optB88-vdW and 0.27 (30%) in RPBE. These are too few for a pass.", "A lower arrangement may exist. A fragment that is no step's reactant has seldom had such a start.", "Of 161 random states and tops on covered faces, a search twice as long from another seed found one lower by over 0.1 eV for 29 (18%), by 1.12 eV at most, and only a higher one for 25. It found one for 1 of the 2 that had none.", "In 14 random cases with no spin in the narrower cells, VASP's r²SCAN+rVV10 gave the saddles' heights over their two ends within 0.008 eV of this program's on average (1.0% of their mean size), and 0.04 eV at worst."], "search": "The learned potential PET-MAD relaxed 72 starts, and then 32 changes to the lowest. Another learned potential relaxed the lowest again. DFT relaxed 4 of the proposed structures.", "reaction": "0.5 H2(g) → H*", "its_energy_eV": {"covered": {"rev-vdW-DF2": -0.61, "r²SCAN+rVV10": -0.72, "optB88-vdW": -0.63, "RPBE": -0.5, "range": "0.22 eV, 36% of their mean size (0.11 eV without RPBE)", "signs": "agree"}, "clean": {"rev-vdW-DF2": -0.52, "r²SCAN+rVV10": -0.62, "optB88-vdW": -0.54, "RPBE": -0.47}}, "rise_from_the_clean_face_eV": {"rev-vdW-DF2": -0.09, "r²SCAN+rVV10": -0.1, "optB88-vdW": -0.09, "RPBE": -0.02, "range": "0.08 eV, of values near zero (0.01 eV without RPBE)", "signs": "too near zero to tell"}, "in_rev-vdW-DF2": {"bonded": "H to 1 Si", "bonded_on_the_clean_face": "H to 1 Si", "bonds_to_the_slab_Å": {"H1–Si(s)": [1.52]}, "bader_charge_e": -0.64, "work_function_eV": {"the_layer_alone": 3.35, "with_it": 3.37}, "wavenumbers_cm-1": "594 650 1962", "to_the_nearest_spectators_Å": ["H1–H(l) 2.17", "H1–H(l) 2.19", "H1–H(l) 3.72"], "structure_Å": "H1 0.00 0.00 1.62; Si(s) -0.09 -0.07 0.11; H(l) 1.22 -1.65 2.33; H(l) -2.14 0.37 1.86; H(l) -2.03 2.99 2.52"}, "notes": ["Some of the clean face's values are from a cell of another width."], "run_times": ["a search for a fragment's layers with the learned potential PET-MAD (224 atoms): 6,146 s on 16 vCPUs (AMD EPYC).", "anneals by molecular dynamics, and relaxations with a learned potential, and not DFT (168 atoms): 145 s on one shared H100.", "relaxations with a learned potential, and not DFT, 2 runs (168 to 169 atoms): 2 s each on one shared H100.", "rev-vdW-DF2 relaxation of a slab in our DFT code, 6 runs (168 to 169 atoms): 158 to 342 s each on 16 vCPUs (AMD EPYC, Intel Xeon).", "rev-vdW-DF2 single point on a slab in our DFT code, with a search for lower electronic states, 4 runs (168 to 169 atoms): 89 to 353 s each on 16 vCPUs (AMD EPYC, Intel Xeon).", "a search for a fragment's poses with the learned potential PET-MAD (113 atoms): 152 s on 16 vCPUs (Intel Xeon).", "a search for a fragment's poses among spectators with the learned potential PET-MAD (169 atoms): 856 s on 16 vCPUs (Intel Xeon).", "r²SCAN+rVV10 single point on a slab in our DFT code, with a search for lower electronic states, 2 runs (168 to 169 atoms): 99 to 337 s each on 16 vCPUs (AMD EPYC, Intel Xeon).", "optB88-vdW single point on a slab in our DFT code, with a search for lower electronic states, 2 runs (168 to 169 atoms): 41 to 96 s each on 16 vCPUs (AMD EPYC, Intel Xeon).", "RPBE single point on a slab in our DFT code, with a search for lower electronic states, 2 runs (168 to 169 atoms): 65 to 161 s each on 16 vCPUs (Intel Xeon).", "rev-vdW-DF2 force constants of an adsorbate by finite differences in our DFT code (169 atoms): 169 s on 16 vCPUs (AMD EPYC)."]}